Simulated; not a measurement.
{"formula": "SrMo(BO3)2", "space_group": "R-3", "property": "magnetic ground state among collinear orders", "method": {"name": "r²SCAN+U (U = 2.7 eV on Mo)", "program": "dft", "known_error": "On oxides and halides with a U in our tests, it told rightly whether a magnet has a net moment or is an antiferromagnet in 158 of 184, missed measured ordered moments by 0.3 μB on average, and gave an order to 10 of 11 that really have none. Its competing phases and elements may have used one too. Put on one zero, their energies agreed within 0.13 meV per atom in nine of ten, but about one magnetic run in fifty ended in another state."}, "notes": ["The moments are spins alone, and a site's is that within a sphere whose radius is about 0.4 of its atom's shortest bond. That holds only a third to three quarters of a 4d or 5d ion's spin.", "The gap in r²SCAN+U may be too narrow, but a U on Mo or W can also open a gap in a crystal that is really a metal."], "caution": "Some of these results are doubtful; see the notes after them.", "structure": {"cell": {"a": 4.938, "c": 16.734}, "sites": [["Sr", "3a", 0, 0, 0], ["Mo", "3b", 0, 0, 0.5], ["B", "6c", 0, 0, 0.2363], ["O", "18f", 0.034, 0.4151, 0.9053]], "relaxed_in": "r²SCAN+U (U = 2.7 eV on Mo)", "starting_structure": "a calculated one from the Alexandria database"}, "values": {"magnetic_order": "ferromagnetic", "kind_of_order_is_decided_in_this_method": false, "net_moment_μB_per_formula_unit": 2.0, "magnetisation_T": 0.2, "site_moments_μB": {"Mo": 1.18}, "list_of_orders": [{"order": "parallel spins", "energy_meV_per_magnetic_atom": 0}, {"order": "spins opposed in none of the Mo–Mo pairs at 4.94 Å and all at 6.26 Å", "energy_meV_per_magnetic_atom": 0.4}, {"order": "spins opposed in 1/3 of the Mo–Mo pairs at 4.94 Å and 1/6 at 6.26 Å", "energy_meV_per_magnetic_atom": 2.2}, {"order": "spins opposed in 2/3 of the Mo–Mo pairs at 4.94 Å and 1/3 at 6.26 Å", "energy_meV_per_magnetic_atom": 4.4}]}, "ground_state": {"method": "r²SCAN+U", "program": "dft", "energy_above_hull_meV_per_atom": 39}, "notes_on_the_results": {"notes": ["By their coarse meshes of k-points, the list's energies can be several meV off.", "The magnetic order is undecided, since the lowest states are too close to rank with confidence. One of them has opposed spins and no net moment, and the values are for another.", "This is the lowest state found from six collinear starts. The list's distances and energies, per Mo, are from rougher runs with fewer k-points, on the structure relaxed from parallel spins. With the full k-points, and relaxed only where that promised a gain, the best other state lies 0.4 meV per Mo higher. The gap depends on the order: in r²SCAN+U and on the same k-points, another state, with opposed spins and no net moment, has a gap that is 0.10 eV wider. The list leaves out further states, from +4.6 up.", "The electrons with a U may settle in several states, and this is the lowest that a search found in this cell."]}}